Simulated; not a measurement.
{"property": "capture of carriers at a defect's level", "host": "monoclinic HfO₂", "formula": "HfO2", "space_group": "P2_1/c", "defect": "Ti on a site of Hf next to an interstitial Li", "symbol": "Ti_Hf–Li_i", "level": "(+2/+1)", "series": ["Capture at the levels of Ti_Hf–Li_i in monoclinic HfO₂", "Capture at the (+2/+1) level of Ti_Hf in monoclinic HfO₂, alone and with a neighbouring defect", "Capture at the (+2/+1) level of Li_i in monoclinic HfO₂, alone and with a neighbouring defect"], "method": "Every value is calculated by DFT, and not measured, in our plane-wave PAW DFT code. Each is under its method's name: the screened hybrid HSE06; DD-r²SCAN, which is r²SCAN with a share of 1/ε∞ = 0.22 of unscreened exact exchange; the middle-range hybrid HISS; or plain r²SCAN, whose gap is too narrow. The cell has 144 sites, on r²SCAN's lattice, with one mean-value k-point and smooth cutoffs centred on 510 eV (HSE06 and HISS) and 540 eV (DD-r²SCAN and r²SCAN). Each charge's start came from a search of many sites, shapes and spins in r²SCAN and HSE06, on an earlier build. HSE06 relaxed those starts. To find two states that a downhill path joins, one charge's structure is then given the other charge and relaxed. Each method relaxed both states at those spins, and followed each along the line through the minima, with closed shells kept unpolarised. Lower electronic states were searched for at both minima's structures, and not at the other points. The points take a looser SCF tolerance than the default, which moved a test's energy by under 0.2 meV. Where the carrier leaves its orbital on the defect, the difference of the two curves is extended as a straight line. Levels have Kumagai and Oba's correction (Phys. Rev. B 89, 195205), and count from that method's own band edges. The ions beyond the cell are added, as a second vibration that a point charge displaces, to the relaxation energies, Huang–Rhys factors, light, barriers and cross-sections. Cross-sections follow Alkauskas, Yan and Van de Walle (Phys. Rev. B 90, 075202), on each method's anharmonic curves. All take HSE06's electron–phonon coupling with the bands within 26 meV of the edge, uncorrected for the cell's charge, and a point charge's Sommerfeld factor at HSE06's harmonic mean mass. That analysis is by our own code. There is no spin–orbit coupling, dispersion term, vibrational entropy or narrowing of the gap by vibrations.", "lab_check": {"result": "This kind missed most of the marks that were set before it was compared with measurements. Only its levels passed. The figures are HSE06's, mostly for Si, Ge and GaN, and no gate oxide or silicon nitride was checked.", "levels": "Passed in HSE06 and DD-r²SCAN, and missed in the other two. 55 of 57 were found, and missed by 0.13 eV on average (10% of the gap), and by up to 0.67. DD-r²SCAN's missed by 0.13, HISS's by 0.18 and r²SCAN's by 0.28. Differences within a host missed by 0.14 eV, which is 90% of their mean size, though those over 0.2 eV had the right sign in 93% of pairs. The only three in oxides (Ga₂O₃ and ZnO) were all about 0.4 eV too shallow (34 to 71% of their depth). HSE06's gaps of GaN and AlN are 8% too narrow, and the other hybrids' 5 to 16% too wide. Oxides' gaps may be further off.", "relaxation_energies": "Missed. 20 were too large by 0.17 eV on average (53% of the measured mean), as an offset and not a factor, and the other hybrids' were larger still. In GaN about 0.07 eV of that comes from how the measured ones are defined. Changes within a host were good to 28%, and those over 0.1 eV had the right sign in 96% of pairs. Ten phonon energies were 37% too low, largely as they leave out the ions beyond the cell.", "light": "Missed. All 16 energies were too low, by 0.45 eV on average (17%; DD-r²SCAN's missed by 12% and HISS's by 11%) and by up to 1.3 in ZnO, though changes over 0.2 eV within a host all had the right sign. Ten widths in GaN were within 11% on average, but their order was unreliable.", "cross_sections": "Missed badly. 30 of 44 got a value. The 16 that release under three times their relaxation energy were off by a median factor of 10, and by up to 10⁵. The other 14 were off by a median factor of about 6,000, and by up to 10¹⁰ or more, nearly all too low, as were all 7 at attractive centres.", "barriers": "Missed. The cross-sections' own had a value for only 11, which missed by 0.02 eV on average, or as much as their size. Of the 16 classical barriers on the curves, 8 were under 0.1 eV, and the rest were 0.12 to 2.3 eV. So a high barrier or a small cross-section here doesn't show that the real capture is slow."}, "known_error": "A random sample, of 69 levels of 25 defects, was repeated in HSE06 in a cell about twice as large, at one k-point. In gaps over 2 eV the levels moved by 0.3% of the gap on average, the relaxation energies by 1.5% of their mean and the barriers by 5% of theirs. In narrower gaps those were 1.3%, 7% and 27%, the last mostly in a few cases. Cross-sections typically moved under twofold, but at worst by over 10⁵ (in Ge). By the later, fuller set of those repeats, about one in nine distances between the minima, and one in seven Huang–Rhys factors, moved by 10% or more. Searching 26 crossings in all coordinates changed their barriers by about 20% of their mean, and lowered 5 by over 0.1 eV. In a small cell, VASP's HSE06 repeated 172 sums of the two relaxation energies to 0.3% of their mean in the wider gaps, and to 0.5% in the narrower. In one more it ended in another electronic state, and was 55% higher. A barrier that rests on an extended curve is rough. Searching 61 defects again, with three times the random moves, found a lower state at 7 of their 183 stable charges (4%).", "definitions": "Q is the mass-weighted distance along the straight line from the higher charge's minimum (x = 0) to the lower's (x = 1). A charge's relaxation energy is its energy at the other's structure above its own minimum. Its phonon energy is from the cell's curvature along Q about that minimum, and its Huang–Rhys factor counts the phonons in its relaxation. A barrier on the curves is the least classical energy at which the two states meet, with the carrier at its band's edge. Tunnelling or a crossing off the line can make a real activation energy far lower, and a repulsive centre's field adds to it. Marcus's is (released − λ)²/4λ, for the mean relaxation energy λ, where the two are within twofold. A capture is inverted if it releases more than the final charge's relaxation energy. Light's energies are vertical ones, between the level and that band's edge. They're given where they lie in the gap and both charges keep the carrier on the defect, and don't show that it glows. A width is at half height, for a Gaussian. It takes one vibration along the line for all those in the cell, and so is narrower than they would give wherever soft and stiff ones both take part. A cross-section is for direct capture by many phonons alone, into one final structure, and is the coefficient over √(3kT/m), with the density-of-states mass. It leaves out capture through excited or hydrogen-like states, other vibrations, Auger capture and light, so a real one can be far larger. The carrier is taken to be in its band, though many oxides trap holes by themselves. A host's atom between the sites, with an empty site beside it, has sometimes just swung aside by about 1 Å, with its bonds whole. A small v is a vacancy.", "notes_with_values_in_HSE06_unless_they_name_another_method": ["In this host HSE06 traps a hole with no defect, about 0.11 eV from its band's edge. So a defect binds one only by as much as its level is deeper than that.", "Some of these results are doubtful; see the notes after them."], "band_gap_eV": {"HSE06": 5.72, "DD-r²SCAN": 6.58, "HISS": 6.58, "r²SCAN": 4.59}, "level_above_valence_band_eV": {"HSE06": 0.27, "DD-r²SCAN": 0.74, "HISS": 0.74, "r²SCAN": -0.33}, "distance_between_the_minima_u½Å": {"HSE06": 3.0, "DD-r²SCAN": 3.12, "HISS": 3.18, "r²SCAN": 2.92}, "longest_move_of_an_atom_Å": {"HSE06": 0.19, "DD-r²SCAN": 0.18, "HISS": 0.17, "r²SCAN": 0.25}, "part_of_each_relaxation_energy_from_ions_beyond_the_cell_eV": 0.28, "states": [{"charge": 2, "net_spin_μB": 1, "structure_in_HSE06": "One Ti lies 0.40 Å from a 7-fold site of Hf, with 6 O at 1.84 to 2.22 Å and 1 Li at 2.43 Å. One Li lies between the sites, with 5 O at 1.84 to 2.23 Å, 1 Ti at 2.43 Å and 1 Hf at 2.68 Å. Those two atoms are 2.42 Å apart.", "relaxation_is_a_rough_one_from_an_extended_curve_in": "HSE06, DD-r²SCAN and r²SCAN", "relaxation_energy_eV": {"HSE06": 1.02, "DD-r²SCAN": 1.21, "HISS": 1.31, "r²SCAN": 0.78}, "phonon_energy_meV": {"HSE06": 29, "DD-r²SCAN": 30, "HISS": 30, "r²SCAN": 22}, "Huang_Rhys_factor": {"HSE06": 29.0, "DD-r²SCAN": 35.0, "HISS": 37.0, "r²SCAN": 26.0}}, {"charge": 1, "net_spin_μB": 0, "structure_in_HSE06": "One Ti lies 0.30 Å from a 7-fold site of Hf, with 7 O at 1.86 to 2.61 Å and 1 Li at 2.39 Å. One Li lies between the sites, with 5 O at 1.83 to 2.19 Å, 1 Ti at 2.39 Å and 2 Hf at 2.66 to 2.82 Å. Those two atoms are 2.39 Å apart.", "relaxation_energy_eV": {"HSE06": 1.25, "DD-r²SCAN": 1.35, "HISS": 1.43, "r²SCAN": 0.96}, "phonon_energy_meV": {"HSE06": 31, "DD-r²SCAN": 31, "HISS": 31, "r²SCAN": 27}, "Huang_Rhys_factor": {"HSE06": 35.0, "DD-r²SCAN": 38.0, "HISS": 40.0, "r²SCAN": 29.0}}], "electron_capture": {"reaction": "Ti_Hf–Li_i(+2) + e⁻ → Ti_Hf–Li_i(+1)", "centre": "attractive", "energy_released_eV": {"HSE06": 5.45, "DD-r²SCAN": 5.84, "HISS": 5.84, "r²SCAN": 4.91}, "barrier_on_the_curves_eV": {"HSE06": "over 2.5", "DD-r²SCAN": "over 2.5", "HISS": "over 2.5", "r²SCAN": "over 2.5"}, "Marcus's_barrier_eV": {"HSE06": "over 2.5", "DD-r²SCAN": "over 2.5", "HISS": "over 2.5", "r²SCAN": "over 2.5"}, "emitted_light_eV": {"HSE06": 4.2, "DD-r²SCAN": 4.49, "HISS": 4.41, "r²SCAN": 3.95}, "its_width_at_0_K_eV": {"HSE06": 0.54, "DD-r²SCAN": 0.55, "HISS": 0.57, "r²SCAN": 0.49}, "doubts_on_the_cross_section": "In HSE06 the capture releases over three times its relaxation energy, where one vibration gives far too little, and other routes usually take over. An attractive centre often captures much faster through its hydrogen-like states.", "direct_multiphonon_cross_section_at_300_K_cm²": {"HSE06": "under 1e-24", "DD-r²SCAN": "under 1e-24", "HISS": "under 1e-24", "r²SCAN": "under 1e-24"}, "in_HSE06": {"coupling_eV_per_u½Å": 0.012, "coupling_taken_at": "Ti_Hf–Li_i(+2)", "Sommerfeld_factor_at_300_K": 21.0}}, "hole_capture": {"reaction": "Ti_Hf–Li_i(+1) + h⁺ → Ti_Hf–Li_i(+2)", "centre": "repulsive", "energy_released_eV": {"HSE06": 0.27, "DD-r²SCAN": 0.74, "HISS": 0.74, "r²SCAN": -0.33}, "barrier_rests_on_an_extended_curve_in": "DD-r²SCAN and r²SCAN", "barrier_on_the_curves_eV": {"DD-r²SCAN": 0.05, "HISS": 0.07}, "Marcus's_barrier_eV": {"HSE06": 0.17, "DD-r²SCAN": 0.06, "HISS": 0.07, "r²SCAN": 0.41}, "absorbed_light_that_frees_the_carrier_eV": {"HSE06": 1.52, "DD-r²SCAN": 2.09, "HISS": 2.17, "r²SCAN": 0.63}, "direct_multiphonon_cross_section_at_300_K_cm²": {"HSE06": 1.9e-21, "DD-r²SCAN": 2.1e-19, "HISS": 9e-20, "r²SCAN": "under 1e-24"}, "its_range_among_the_hybrids_in_decades": 2.0, "in_HSE06": {"coupling_eV_per_u½Å": 0.0053, "coupling_taken_at": "Ti_Hf–Li_i(+2)", "Sommerfeld_factor_at_300_K": 0.0014, "coefficient_at_300_K_cm³_per_s": 1.2e-14, "cross_section_cm²": {"150 K": 9.5e-24, "450 K": 2.2e-20}, "its_activation_energy_near_300_K_eV": 0.17}}, "agreement_between_methods": {"the_level_lies": {"in the gap's lower half": "HSE06, DD-r²SCAN and HISS", "outside the gap": "r²SCAN"}, "the_lower_barrier_on_the_curves_is": {"the hole's": "HSE06, DD-r²SCAN, HISS and r²SCAN"}, "the_electron's_capture_is": {"inverted": "HSE06, DD-r²SCAN, HISS and r²SCAN"}, "the_hole's_capture_is": {"not inverted": "HSE06, DD-r²SCAN, HISS and r²SCAN"}, "range_of_λ_among_the_hybrids_as_percent_of_its_mean": 18}, "atoms_in_HSE06": {"orbital_that_takes_the_carrier": "By Löwdin's projections at x = 0.5 and one k-point, which can make like atoms differ, it has 56% on O9 (mostly p), 9% on O6 (mostly p), 8% on O10 (mostly p) and 8% on O5 (mostly p), and 4% on the half of the atoms that is furthest from the defect.", "bonds_and_near_distances_that_change_most_Å_from_+2_to_+1": ["O9–Ti1 2.918 → 2.613", "O6–Hf4 2.346 → 2.171", "O5–Hf3 2.502 → 2.337", "O9–Hf2 2.202 → 2.103", "O6–Li1 2.010 → 2.091", "O8–Ti1 2.014 → 2.093"], "columns": "atom | place at x = 0, in Å from the defect's middle | move to x = 1, in Å | moments at x = 0 and 1, in μB | Bader charges likewise", "nearest_atoms": ["Ti1 | 0.52 0.19 -1.08 | 0.03 0.08 0.10 | 0.00 0.00 | 2.41 2.41", "Li1 | -0.52 -0.19 1.08 | -0.03 -0.04 0.00 | 0.00 0.00 | 0.87 0.87", "O1 | -0.17 0.87 -2.65 | 0.01 0.01 0.05 | 0.00 0.00 | -1.27 -1.27", "O2 | -1.53 -1.63 1.61 | -0.02 -0.02 0.01 | 0.00 0.00 | -1.41 -1.41", "O3 | -1.06 -0.83 -0.98 | 0.02 0.01 0.02 | 0.00 0.00 | -1.32 -1.33", "O4 | -1.00 0.84 2.59 | 0.00 -0.01 -0.01 | 0.00 0.00 | -1.41 -1.41", "O5 | 1.21 -0.97 0.68 | -0.05 -0.15 0.01 | 0.06 0.00 | -1.41 -1.43", "O6 | -0.33 1.53 0.06 | -0.16 0.04 -0.05 | 0.07 0.00 | -1.33 -1.34", "O7 | 2.08 1.33 -1.62 | 0.01 0.01 -0.04 | 0.01 0.00 | -1.38 -1.37", "O8 | 1.62 -1.27 -1.91 | 0.01 0.01 0.01 | 0.00 0.00 | -1.38 -1.38", "Hf1 | -2.84 -0.20 2.42 | 0.00 0.00 0.00 | 0.00 0.00 | 2.76 2.76", "Hf2 | 0.17 2.44 1.97 | 0.05 -0.04 -0.04 | 0.00 0.00 | 2.77 2.77", "Hf3 | 0.14 -2.84 1.95 | 0.03 0.01 -0.01 | 0.00 0.00 | 2.75 2.75", "O9 | 1.95 1.44 1.14 | -0.14 -0.07 -0.11 | 0.70 0.00 | -0.90 -1.38", "Hf4 | -2.28 2.80 -0.26 | 0.01 -0.01 0.01 | 0.00 0.00 | 2.78 2.78", "O10 | 3.52 3.45 1.63 | 0.05 0.06 -0.01 | 0.08 0.00 | -1.31 -1.36"]}, "curves_in_HSE06": {"columns": "x | Q in u½Å | the cell's energy in eV above its own minimum, of Ti_Hf–Li_i(+2) | of Ti_Hf–Li_i(+1). Brackets mark a point that the curve leaves out, as one charge's electrons are changing their state there or before it, and a dash one that wasn't obtained.", "points": ["-1.63 | -4.90 | 2.604 | 6.549", "-1.21 | -3.63 | 1.405 | 4.628", "-0.80 | -2.41 | 0.608 | 3.098", "-0.40 | -1.21 | 0.150 | 1.892", "0.00 | 0.00 | 0.000 | 0.970", "0.25 | 0.75 | 0.055 | 0.550", "0.50 | 1.50 | 0.210 | 0.247", "0.75 | 2.25 | 0.440 | 0.062", "1.00 | 3.00 | (0.479) | 0.000", "1.38 | 4.14 | (0.611) | 0.146", "1.76 | 5.29 | (1.050) | 0.610", "2.14 | 6.43 | (1.823) | 1.415", "2.52 | 7.58 | (2.994) | 2.621"]}, "host_crystal": {"primitive_cell_Å": ["5.1136 0.0000 -0.0068", "0.0000 5.1816 0.0000", "-0.8647 0.0000 5.2237"], "supercell_matrix": [[-1, 2, -1], [1, 2, 1], [2, -1, -1]], "nearest_image_Å": 12.4, "means_over_directions_in_r²SCAN": {"optical_permittivity": 4.55, "static_permittivity": 17.6, "mean_longitudinal_optical_phonon_meV": 83}, "masses_of_one_band_and_valley_in_HSE06": {"electron": {"density_of_states": 1.6, "harmonic_mean": 1.3}, "hole": {"density_of_states": 3.1, "harmonic_mean": 2.7}}}, "notes_on_the_results": {"notes_with_values_in_HSE06_unless_they_name_another_method": ["The search for starts, in HSE06 or r²SCAN, met a state well under its own lowest Ti_Hf–Li_i(+2), at this charge or another, in which the host had rearranged further or another defect had formed. That state wasn't taken as a start.", "In r²SCAN the level lies outside the gap, so one of the two charges would give up its carrier to a band.", "With no defect, this host traps two holes in HSE06 as an O–O bond, and this level is little deeper than that, if at all. "]}, "run_times": ["HSE06 relaxation and search for lower electronic states in our DFT code, 3 runs (145 atoms): 30 to 34 s each on one H100.", "HSE06 in our DFT code: both charges' relaxations, the points of both curves, and the searches for lower electronic states (145 atoms): 306 s on one H100.", "HSE06 relaxation of the perfect supercell, and band edges in the primitive cell, in our DFT code (144 atoms): 19 s on one H200.", "HSE06 electron–phonon couplings with the band edges in our DFT code (145 atoms): 118 s on one H100.", "DD-r²SCAN in our DFT code: both charges' relaxations, the points of both curves, and the searches for lower electronic states (145 atoms): 347 s on one H100.", "DD-r²SCAN relaxation of the perfect supercell, and band edges in the primitive cell, in our DFT code (144 atoms): 17 s on one H200.", "HISS in our DFT code: both charges' relaxations, the points of both curves, and the searches for lower electronic states (145 atoms): 396 s on one H100.", "HISS relaxation of the perfect supercell, and band edges in the primitive cell, in our DFT code (144 atoms): 49 s on one H200.", "r²SCAN in our DFT code: both charges' relaxations, the points of both curves, and the searches for lower electronic states (145 atoms): 1,270 s on 32 vCPUs (Intel Xeon 6975P-C).", "r²SCAN relaxation of the perfect supercell, and band edges in the primitive cell, in our DFT code (144 atoms): 20 s on 32 vCPUs (AMD EPYC)."]}